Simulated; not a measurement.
{"series": "A metal's adatom takes a ligand from the terrace and desorbs (the metal and its face: Ta on Ta(110); the element that it takes: Br; its other ligands, which are O atoms: 0; the atoms of that element on the cell's terrace: 1)", "what_changes": "the atoms of that element that it already has", "about": "These values are gathered from the members' own records, and the series may have further members that aren't given here. A pair of members is compared in the methods that have both. The methods disagree on it if two put it in opposite orders, each by more than any stated margin, and it's otherwise too close to tell if one is within that margin. Signs are counted likewise. A percentage is null where the mean size is within the margin. Agreement between methods doesn't show that they're right.", "quantities": [{"quantity": "the barrier to the ligand's uptake, from the lowest earlier minimum, in eV", "methods_and_checks": ["Plane-wave PAW DFT on slabs in the DFT code, with no zero-point terms. A learned potential proposed the structures, r²SCAN+rVV10 converged them, and any other method is a single point on those. This sort of step hasn't been checked against measurements. In a related check of 14 measured bonds of H, O, Cl and I atoms to metals, r²SCAN+rVV10 overbound by a mean 12% (28% in the four with a halogen), where RPBE erred by 5%. RPBE has no dispersion term, so can put a state that dispersion binds, as it does a large adsorbed molecule, far too high. The methods' agreement is therefore also counted without it. Each member's path starts from just one arrangement. So a difference of several tenths of an eV, or as much as a barrier itself, may only reflect the side from which the ligand comes, or a missed path."], "members": [{"member": "0", "note": "Its own record lists a doubt. One of its adsorbed product's ligands still sits in a hollow of the terrace. The barrier's saddle is that of the approach across the terrace, with the new bond's atoms still 3.8 Å apart. The new bond forms over another saddle than the barrier's, which r²SCAN+rVV10 puts at +0.43 eV from the surface before the step.", "r²SCAN+rVV10": 0.49, "rev-vdW-DF2": 0.41, "RPBE": 0.39}, {"member": "1", "note": "Its own record lists a doubt. One of its adsorbed product's ligands still sits in a hollow of the terrace. ", "r²SCAN+rVV10": 0.69, "rev-vdW-DF2": 0.55, "RPBE": 0.54}, {"member": "2", "note": "No path was found. One of its adsorbed product's ligands still sits in a hollow of the terrace."}, {"member": "3", "note": "No path was found. One of its adsorbed product's ligands still sits in a hollow of the terrace."}, {"member": "4", "note": "No path was found. One of its adsorbed product's ligands still sits in a hollow of the terrace."}], "agreement": {"margin": 0.03, "all methods but RPBE": {"on_each_member's_sign": {"agree": 2, "disagree": 0}, "on_each_pair's_order": {"agree": 1, "disagree": 0}}, "all methods": {"on_each_member's_sign": {"agree": 2, "disagree": 0}, "on_each_pair's_order": {"agree": 1, "disagree": 0}}, "rev-vdW-DF2 against r²SCAN+rVV10": {"on_each_member's_sign": {"agree": 2, "disagree": 0}, "on_each_pair's_order": {"agree": 1, "disagree": 0}, "mean_difference": -0.11, "mean_absolute_difference_as_percent_of_the_mean_size": 18.6, "mean_absolute_difference_in_changes_between_members_as_percent_of_their_mean_size": 30.0}, "RPBE against r²SCAN+rVV10": {"on_each_member's_sign": {"agree": 2, "disagree": 0}, "on_each_pair's_order": {"agree": 1, "disagree": 0}, "mean_difference": -0.125, "mean_absolute_difference_as_percent_of_the_mean_size": 21.2, "mean_absolute_difference_in_changes_between_members_as_percent_of_their_mean_size": 25.0}}}, {"quantity": "the reaction energy of the ligand's uptake, to the lowest adsorbed product found, in eV", "methods_and_checks": ["Plane-wave PAW DFT on slabs in the DFT code, with no zero-point terms. A learned potential proposed the structures, r²SCAN+rVV10 converged them, and any other method is a single point on those. This sort of step hasn't been checked against measurements. In a related check of 14 measured bonds of H, O, Cl and I atoms to metals, r²SCAN+rVV10 overbound by a mean 12% (28% in the four with a halogen), where RPBE erred by 5%. RPBE has no dispersion term, so can put a state that dispersion binds, as it does a large adsorbed molecule, far too high. The methods' agreement is therefore also counted without it."], "members": [{"member": "0", "note": "Its own record lists a doubt. One of its adsorbed product's ligands still sits in a hollow of the terrace.", "r²SCAN+rVV10": 0.42, "rev-vdW-DF2": 0.37, "RPBE": 0.4}, {"member": "1", "note": "Its own record lists a doubt. One of its adsorbed product's ligands still sits in a hollow of the terrace.", "r²SCAN+rVV10": 0.34, "rev-vdW-DF2": 0.25, "RPBE": 0.28}, {"member": "2", "note": "Its own record lists a doubt. One of its adsorbed product's ligands still sits in a hollow of the terrace.", "r²SCAN+rVV10": 0.58, "rev-vdW-DF2": 0.48, "RPBE": 0.57}, {"member": "3", "note": "Its own record lists a doubt. One of its adsorbed product's ligands still sits in a hollow of the terrace.", "r²SCAN+rVV10": 0.4, "rev-vdW-DF2": 0.31, "RPBE": 0.38}, {"member": "4", "note": "Its own record lists a doubt. One of its adsorbed product's ligands still sits in a hollow of the terrace.", "r²SCAN+rVV10": 0.74, "rev-vdW-DF2": 0.73, "RPBE": 0.5}], "agreement": {"margin": 0.03, "all methods but RPBE": {"on_each_member's_sign": {"agree": 5, "disagree": 0}, "on_each_pair's_order": {"agree": 9, "disagree": 0, "too_close_to_tell": 1}}, "all methods": {"on_each_member's_sign": {"agree": 5, "disagree": 0}, "on_each_pair's_order": {"agree": 8, "disagree": 1, "too_close_to_tell": 1}}, "rev-vdW-DF2 against r²SCAN+rVV10": {"on_each_member's_sign": {"agree": 5, "disagree": 0}, "on_each_pair's_order": {"agree": 9, "disagree": 0, "too_close_to_tell": 1}, "mean_difference": -0.068, "mean_absolute_difference_as_percent_of_the_mean_size": 13.7, "mean_absolute_difference_in_changes_between_members_as_percent_of_their_mean_size": 22.4}, "RPBE against r²SCAN+rVV10": {"on_each_member's_sign": {"agree": 5, "disagree": 0}, "on_each_pair's_order": {"agree": 8, "disagree": 1, "too_close_to_tell": 1}, "mean_difference": -0.07, "mean_absolute_difference_as_percent_of_the_mean_size": 14.1, "mean_absolute_difference_in_changes_between_members_as_percent_of_their_mean_size": 51.0}}}, {"quantity": "the desorption energy of the lowest adsorbed product found, in eV", "methods_and_checks": ["Plane-wave PAW DFT on slabs in the DFT code, with no zero-point terms. A learned potential proposed the structures, r²SCAN+rVV10 converged them, and any other method is a single point on those. This sort of step hasn't been checked against measurements. In a related check of 14 measured bonds of H, O, Cl and I atoms to metals, r²SCAN+rVV10 overbound by a mean 12% (28% in the four with a halogen), where RPBE erred by 5%. RPBE has no dispersion term, so can put a state that dispersion binds, as it does a large adsorbed molecule, far too high. The methods' agreement is therefore also counted without it."], "members": [{"member": "0", "note": "Its own record lists a doubt. One of its adsorbed product's ligands still sits in a hollow of the terrace.", "r²SCAN+rVV10": 6.9, "rev-vdW-DF2": 6.83, "RPBE": 5.67}, {"member": "1", "note": "Its own record lists a doubt. One of its adsorbed product's ligands still sits in a hollow of the terrace.", "r²SCAN+rVV10": 6.19, "rev-vdW-DF2": 5.98, "RPBE": 4.42}, {"member": "2", "note": "Its own record lists a doubt. One of its adsorbed product's ligands still sits in a hollow of the terrace.", "r²SCAN+rVV10": 6.04, "rev-vdW-DF2": 5.6, "RPBE": 3.64}, {"member": "3", "note": "Its own record lists a doubt. One of its adsorbed product's ligands still sits in a hollow of the terrace.", "r²SCAN+rVV10": 6.14, "rev-vdW-DF2": 5.46, "RPBE": 3.19}, {"member": "4", "note": "Its own record lists a doubt. One of its adsorbed product's ligands still sits in a hollow of the terrace.", "r²SCAN+rVV10": 6.75, "rev-vdW-DF2": 5.68, "RPBE": 3.46}], "agreement": {"margin": 0.03, "all methods but RPBE": {"on_each_member's_sign": {"agree": 5, "disagree": 0}, "on_each_pair's_order": {"agree": 8, "disagree": 2}}, "all methods": {"on_each_member's_sign": {"agree": 5, "disagree": 0}, "on_each_pair's_order": {"agree": 7, "disagree": 3}}, "rev-vdW-DF2 against r²SCAN+rVV10": {"on_each_member's_sign": {"agree": 5, "disagree": 0}, "on_each_pair's_order": {"agree": 8, "disagree": 2}, "mean_difference": -0.494, "mean_absolute_difference_as_percent_of_the_mean_size": 7.7, "mean_absolute_difference_in_changes_between_members_as_percent_of_their_mean_size": 106.0}, "RPBE against r²SCAN+rVV10": {"on_each_member's_sign": {"agree": 5, "disagree": 0}, "on_each_pair's_order": {"agree": 7, "disagree": 3}, "mean_difference": -2.33, "mean_absolute_difference_as_percent_of_the_mean_size": 36.4, "mean_absolute_difference_in_changes_between_members_as_percent_of_their_mean_size": 227.5}}}, {"quantity": "the reaction energy, to the product in the gas, in eV", "methods_and_checks": ["Plane-wave PAW DFT on slabs in the DFT code, with no zero-point terms. A learned potential proposed the structures, r²SCAN+rVV10 converged them, and any other method is a single point on those. This sort of step hasn't been checked against measurements. In a related check of 14 measured bonds of H, O, Cl and I atoms to metals, r²SCAN+rVV10 overbound by a mean 12% (28% in the four with a halogen), where RPBE erred by 5%. RPBE has no dispersion term, so can put a state that dispersion binds, as it does a large adsorbed molecule, far too high. The methods' agreement is therefore also counted without it."], "members": [{"member": "0", "note": "Its own record lists a doubt. One of its adsorbed product's ligands still sits in a hollow of the terrace.", "r²SCAN+rVV10": 7.32, "rev-vdW-DF2": 7.21, "RPBE": 6.07}, {"member": "1", "note": "Its own record lists a doubt. One of its adsorbed product's ligands still sits in a hollow of the terrace.", "r²SCAN+rVV10": 6.53, "rev-vdW-DF2": 6.23, "RPBE": 4.7}, {"member": "2", "note": "Its own record lists a doubt. One of its adsorbed product's ligands still sits in a hollow of the terrace.", "r²SCAN+rVV10": 6.62, "rev-vdW-DF2": 6.08, "RPBE": 4.22}, {"member": "3", "note": "Its own record lists a doubt. One of its adsorbed product's ligands still sits in a hollow of the terrace.", "r²SCAN+rVV10": 6.54, "rev-vdW-DF2": 5.77, "RPBE": 3.57}, {"member": "4", "note": "Its own record lists a doubt. One of its adsorbed product's ligands still sits in a hollow of the terrace.", "r²SCAN+rVV10": 7.48, "rev-vdW-DF2": 6.4, "RPBE": 3.96}], "agreement": {"margin": 0.03, "all methods but RPBE": {"on_each_member's_sign": {"agree": 5, "disagree": 0}, "on_each_pair's_order": {"agree": 7, "disagree": 2, "too_close_to_tell": 1}}, "all methods": {"on_each_member's_sign": {"agree": 5, "disagree": 0}, "on_each_pair's_order": {"agree": 5, "disagree": 4, "too_close_to_tell": 1}}, "rev-vdW-DF2 against r²SCAN+rVV10": {"on_each_member's_sign": {"agree": 5, "disagree": 0}, "on_each_pair's_order": {"agree": 7, "disagree": 2, "too_close_to_tell": 1}, "mean_difference": -0.56, "mean_absolute_difference_as_percent_of_the_mean_size": 8.1, "mean_absolute_difference_in_changes_between_members_as_percent_of_their_mean_size": 89.9}, "RPBE against r²SCAN+rVV10": {"on_each_member's_sign": {"agree": 5, "disagree": 0}, "on_each_pair's_order": {"agree": 5, "disagree": 4, "too_close_to_tell": 1}, "mean_difference": -2.39, "mean_absolute_difference_as_percent_of_the_mean_size": 34.7, "mean_absolute_difference_in_changes_between_members_as_percent_of_their_mean_size": 211.9}}}]}